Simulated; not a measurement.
{"formula": "Bi6TeO12", "space_group": "R-3", "property": "orbital make-up of the electronic states", "method": {"name": "r²SCAN, with Löwdin's projections of the states", "program": "our DFT code", "known_error": "In our tests on 61 crystals, our DFT code and VASP agreed within 0.05 eV on a centre and 1 point on a share nine times in ten, but another choice of orbitals often changes a share by 10 to 60% of itself, and typically moves a centre by 0.1 eV, or by 0.3 for an early metal's d and 0.7 for a metal's p."}, "notes": ["Our DFT code projects the states on free atoms' orbitals, made orthogonal by Löwdin's method, and our own script averages over energy, so counts and shares are approximate.", "A shell's centre is the mean energy of the middle 80% of its filled states, over all its element's atoms, and its marks are the means around their 10% and 90% points. Its count includes its share of the bonds, so a formally empty shell has one too.", "What a shell has below the lowest energy that is counted, as in the 2s bands of N, O and F, is left out, so its count can be short.", "Energies are from the valence-band top, and states are counted down to −12 eV, or −17 for Bi 6s and Te 5s. A shell may have gaps between its marks, so its centre is a mean and needn't be a level. Weight in a distant band can pull a mark far out, and the centre too.", "The shares of the highest filled and the lowest empty state are means over any states that are degenerate with them. Those within 0.3 eV can differ, since a flatter band nearby can outweigh that state.", "The rest of the states lies in shells that aren't named, such as most elements' outer s, or in no orbital, as between the atoms.", "These states are calculated without spin–orbit coupling, which would split Bi 6p and Te 5p.", "The remaining notes are on the crystal's structure and ground state.", "With spin–orbit coupling a gap in r²SCAN is usually too narrow, so it needn't be nearer the real one than the gap without."], "structure": {"cell": {"a": 10.501, "c": 9.341}, "sites": [["Bi", "18f", 0.0459, 0.236, 0.6573], ["Te", "3a", 0, 0, 0], ["O", "18f", 0.0413, 0.1704, 0.8846], ["O", "18f", 0.0386, 0.1999, 0.3895]], "relaxed_in": "r²SCAN", "starting_structure": "a calculated one from the Open Quantum Materials Database"}, "values": {"filled_shells": {"Bi 6s": {"electrons_per_atom": 1.7, "centre_eV": -7.94, "lower_mark_eV": -10.1, "upper_mark_eV": -0.6}, "Bi 6p": {"electrons_per_atom": 1.3, "centre_eV": -3.46, "lower_mark_eV": -5.3, "upper_mark_eV": -1.1}, "Te 5s": {"electrons_per_atom": 0.7, "centre_eV": -9.6, "lower_mark_eV": -10.5, "upper_mark_eV": -6.8}, "Te 5p": {"electrons_per_atom": 1.3, "centre_eV": -5.34, "lower_mark_eV": -6.9, "upper_mark_eV": -3.5}, "O 2p": {"electrons_per_atom": 5.0, "centre_eV": -2.4, "lower_mark_eV": -6.0, "upper_mark_eV": -0.6}}, "shares_within_0.3_eV_of_the_valence_band_top_percent": {"O 2p": 74, "Bi 6s": 16, "Bi 6p": 8, "the rest": 2}, "shares_within_0.3_eV_of_the_conduction_band_bottom_percent": {"Bi 6p": 43, "O 2p": 25, "Te 5s": 15, "Bi 6s": 2, "the rest": 15}, "shares_of_the_highest_filled_state_percent": {"O 2p": 73, "Bi 6s": 17, "Bi 6p": 8, "the rest": 2}, "shares_of_the_lowest_empty_state_percent": {"Bi 6p": 48, "O 2p": 21, "Te 5s": 13, "Bi 6s": 2, "the rest": 16}}, "ground_state": {"method": "r²SCAN", "program": "our DFT code", "energy_above_hull_meV_per_atom": 12, "magnetic_order": "none"}, "notes_on_the_results": {"notes": ["The remaining notes are on the crystal's structure and ground state.", "Without spin–orbit coupling, a wide gap in r²SCAN of an oxide of Bi is typically within about 10% of the measured edge of absorption."]}, "run_times": {"this_property": ["Our DFT code, r²SCAN single point with density of states (19 atoms, 4×4×4 k-mesh, 9×9×9 k-mesh for the density of states): 18 s on 16 vCPUs (AMD EPYC)."]}}